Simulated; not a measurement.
{"formula": "Sr2Pt4Zn3Si", "space_group": "P-4m2", "property": "optical response and colour of a metal", "method": {"name": "r²SCAN", "program": "dft", "known_error": "In our tests on 21 metals, its reflectance near 633 nm missed the measured one by 4 percentage points in the median, but by 19 to 28 in copper, TiN and AuAl₂, and in an earlier test by 38 in VN."}, "notes": ["The spectrum is that of independent particles, without local fields or spin–orbit coupling. The free electrons' damping isn't calculated, but taken as 0.1 eV. The transitions between bands are smeared by 0.1 eV, and their lifetimes, which would smooth peaks and dips, are left out.", "A reflectance is a flat surface's at normal incidence, and the colour is that of its mirror reflection in daylight. They and ε are means over polarisations. The film is free-standing and has that mean ε, and the sunlight is AM1.5G. The sphere is far smaller than the wavelength, and a value for a range is a mean over photon energy.", "The lowest plasmon is taken as the first energy at which ε₁ rises through zero with an ε₂ under 2, or under 5 if that zero is sharp. The strongest peak of energy loss can lie far higher. Over 8 eV ε₁ often grazes zero, so the plasmon can be many eV wide, and another zero could have counted. Its energy hasn't been tested against measurement."], "structure": {"cell": {"a": 4.336, "c": 10.197}, "sites": [["Sr", "2g", 0, 0.5, 0.2446], ["Pt", "1a", 0, 0, 0], ["Pt", "1b", 0.5, 0.5, 0], ["Pt", "2g", 0, 0.5, 0.6164], ["Zn", "1c", 0.5, 0.5, 0.5], ["Zn", "2g", 0, 0.5, 0.8672], ["Si", "1d", 0, 0, 0.5]], "relaxed_in": "r²SCAN", "starting_structure": "a calculated one from the Alexandria database"}, "values": {"unscreened_plasma_energy_of_free_electrons_eV": 4.44, "least_unscreened_plasma_energy_over_polarisations_eV": 2.84, "polarisation_of_plasmon_and_onset": "across c", "lowest_plasmon_eV": 11.98, "interband_onset_eV": null, "reflectance_percent": {"450 nm": 53, "550 nm": 58, "633 nm": 61, "650 nm": 61}, "permittivity_at_633_nm": {"ε1": -7.5, "ε2": 16}, "interband_ε2": {"0.5 eV": 59, "0.75 eV": 51, "1 eV": 33, "1.25 eV": 30, "1.5 eV": 23, "2 eV": 16, "3 eV": 8.7, "5 eV": 4.6}, "plasmonic_quality_−ε1/ε2_at_633_nm": 0.46, "colour_CIELAB": {"L*": 81, "a*": 0, "b*": 5, "C*": 5}, "sunlight_absorbed_by_an_opaque_piece_percent": 36, "daylight_through_a_10_nm_film_percent": 30, "width_of_hyperbolic_range_eV": 0.0, "absorption_of_a_small_sphere_in_water_um2_per_um3": {"400 to 700 nm": 23, "700 to 1350 nm": 4.9}, "mean_interband_ε2_from_800_to_2500_nm": 38}, "ground_state": {"method": "r²SCAN", "program": "dft", "energy_above_hull_meV_per_atom": 53, "magnetic_order": "none"}, "notes_on_the_results": {"notes": ["The free electrons' plasma energy is 4.44 eV (5.1 across c and 2.8 along c). The plasmon is given for light polarised across c, where the crystal conducts best. That polarisation's ε₁ first rises through zero at 5.58 eV, but with an ε₂ of 3.7 that is too damped to count as a plasmon. With such a loss a zero counts only if its width is under a fifth of its energy, and this one's width is more than that energy. The lowest zero that is sharp, or has little loss, is the plasmon at 11.98 eV.", "For light polarised across c, the ε₂ of the transitions between bands is already over 1 at 0.3 eV, the lowest energy that is looked at, so no onset is given. A clear window, in which it stays under 1 just above the plasmon, is looked for only where the plasmon lies under 5 eV.", "At 633 nm, depending on the polarisation, it reflects 62% across c and 59% along c, a contrast of 3 points.", "The absorption of a small sphere of it in water has no strong, clear peak between 0.5 and 5 eV, but rises to 84 μm² per μm³ by 5 eV. The sphere's plasmon needs ε₁ near −3.5 and a small ε₂.", "From 3.78 eV to 5.58 eV, ε₁ is negative for one polarisation and positive for another, and that is the widest of several such stretches. But to count as hyperbolic it has to be larger in size than ε₂ in both, and no such range is 0.05 eV wide. Within that stretch it comes nearest at 4.52 eV, where ε is −1.6 + 4.4i across c and 1.6 + 5.6i along c."]}, "run_times": {"this_property": ["r²SCAN single point with independent-particle optics (10 atoms, 294 k-points, 147-point k-mesh for the optics, 154 bands, k·p interpolation between the k-points): 3.2 min on 4 vCPUs (Intel Xeon)."]}}